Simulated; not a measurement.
{"formula": "EuPdF6", "space_group": "R-3", "property": "effective masses", "method": {"name": "r²SCAN without spin–orbit coupling or phonons, as the bare bands' conductivity masses, averaged over each edge's carriers at 300 K", "program": "The DFT code and BoltzTraP2 26.3.1"}, "notes": ["A carrier's mass is the harmonic mean over directions.", "The distance to the next band is the least at one k-point, among the states within 0.1 eV of the edge.", "The masses are averaged over magnetic domains.", "A density-of-states mass is that of one band with both spins which would hold as many carriers.", "Spin–orbit coupling on its heavy atoms can change the masses markedly.", "The moments are held in their order, which a real crystal may have lost at 300 K. Another order, even of nearly the same energy, can halve or double a heavy mass.", "Coordinates of k are in the reciprocal axes of the conventional cell.", "The remaining notes are on the crystal's structure and ground state.", "r²SCAN puts Eu's filled 4f levels too high, which narrows the gap of a compound of divalent Eu or closes it, and its volume can be 5% too small. It also binds trivalent Eu too weakly, by about 0.6 eV for each Eu atom beyond its usual error, in our test against measurement.", "Beside the open 4f shell of trivalent Ce, Eu or Yb, the gap in r²SCAN usually opens at the 4f levels, and was 4 to 8 times too narrow in our tests on five oxides.", "r²SCAN can choose the wrong magnetic order, or give one to a crystal that really has none."], "caution": "Some of these results are doubtful; see the notes after them.", "values": {"electron_mass_mₑ": 3.2, "electron_masses_by_direction_mₑ": {"in the ab plane": 3.5, "along c": 2.6}, "electron_density_of_states_mass_mₑ": 12, "effective_density_of_conduction_states_at_300_K_per_cm3": 1e+21, "conduction_bottom_at": "zone-boundary point k = (0, 0.5, 1)", "distance_to_the_next_conduction_band_of_its_spin_eV": 0.31, "distance_to_the_conduction_bottom_of_the_other_spin_eV": 0.95, "hole_mass_mₑ": 6.3, "hole_masses_by_direction_mₑ": {"in the ab plane": 6.5, "along c": 5.9}, "hole_density_of_states_mass_mₑ": 6.3, "effective_density_of_valence_states_at_300_K_per_cm3": 3.9e+20, "valence_top_at": "zone-boundary point k = (0.5, 0, 0.5)", "distance_to_the_next_valence_band_of_its_spin_eV": 0.28, "distance_to_the_valence_top_of_the_other_spin_eV": 1.38}, "structure": {"cell": {"a": 5.346, "c": 15.156}, "sites": [["Eu", "3a", 0, 0, 0], ["Pd", "3b", 0, 0, 0.5], ["F", "18f", 0.0269, 0.372, 0.2452]], "relaxed_in": "r²SCAN", "starting_structure": "a calculated one, made by putting other elements into a structure from the Materials Project or the Crystallography Open Database and relaxing it with the learned potential PET-OMat"}, "ground_state": {"method": "r²SCAN", "program": "dft", "energy_above_hull_meV_per_atom": 90, "magnetic_order": "ferromagnetic"}, "notes_on_the_results": {"notes": ["HSE06 puts the conduction bottom near k = (0.65, −0.4, 0.55), so the electrons' masses may differ from these.", "The gap of these bands, 0.29 eV, is well under HSE06's, 2.28, so their edges may be other states than the real ones, or have other shapes.", "The remaining notes are on the crystal's structure and ground state.", "Its Eu has a moment of about 6 μB, which marks it as trivalent, or nearly so. The real trivalent ion has no moment in its ground state, since its orbital moment, which is left out here, cancels its spin. r²SCAN also puts its one empty majority-spin 4f level at or just above the Fermi level, which closes any real gap or makes it far too narrow.", "A distortion to a lower symmetry strains the crystal by up to 2.5% and shifts atoms by up to 0.07 Å, which is averaged out in the structure that is given."], "on_the_method": {"known_error": "We have no test on magnets or on bands as narrow as its electrons' and holes', whose masses depend strongly on the functional, and whose real carriers often hop as small polarons."}}, "run_times": {"this_property": ["r²SCAN single point with band energies, 6 runs (8 atoms, 294 k-points, spin-polarised): from 9 s (bands at 1 k-point) to 30 s (bands at 320 k-points) on 16 vCPUs, summing to 2.0 min.", "BoltzTraP2, band interpolation and Boltzmann transport (8 atoms, 4 bands, 771 irreducible k-points): 16 s on 4 vCPUs (AMD EPYC).", "Together these used 33 vCPU-minutes."]}}